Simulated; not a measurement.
{"formula": "LuYO2(O2)", "space_group": "Cm", "property": "point defect", "of": {"defect": "F on O's site", "site": ["O", "2a", 0.0346, 0, 0.3693]}, "method": {"name": "r²SCAN supercell at one k-point, searched from several starting structures in PBEsol, corrected for its size, and set against HSE06's band edges", "program": "VASP 6.6.1, with our DFT code for the band edges and the permittivity, and pydefect 0.10.1 for the correction"}, "notes": ["Only the nearest neighbours are listed, so longer bonds may be left out.", "The remaining notes are on the crystal's structure and ground state.", "The gap in r²SCAN is typically 20 to 30% too narrow, by our tests."], "caution": "Some of these results are doubtful; see the notes after them.", "values": {"stable_charges": null, "transition_levels": null, "formation_energy_with_fermi_level_at_valence_band_top_eV": null, "formation_energy_with_fermi_level_in_mid_gap_eV": null}, "structure": {"cell": {"a": 6.77, "b": 3.65, "c": 6.103, "beta": 96.04}, "sites": [["Lu", "2a", 0, 0, 0], ["Y", "2a", 0.3635, 0, 0.457], ["O", "2a", 0.0346, 0, 0.3693], ["O", "2a", 0.327, 0, 0.0773], ["O", "2a", 0.5872, 0, 0.7842], ["O", "2a", 0.7745, 0, 0.6817]], "relaxed_in": "r²SCAN", "starting_structure": "a calculated one from the Alexandria database"}, "ground_state": {"method": "r²SCAN", "program": "our DFT code", "energy_above_hull_meV_per_atom": 17, "magnetic_order": "none"}, "notes_on_the_results": {"notes": ["Charges from +1 to −1 were calculated, in a supercell of 66 atoms whose images lie 9.5 Å apart. There, at one mean-value k-point, away from Γ, VASP relaxed 13 defect structures with PBEsol, and then, with r²SCAN, the best at each charge that the defect held. A relaxation stops, often at its first step in the second functional, once it is predicted to gain under 4 meV more in the first or 8 meV in the second, and that gain is counted. One that runs out of steps may have up to 50 meV left. The size correction (after Kumagai and Oba) uses a static permittivity of 10.4 to 11.6 by axis. Of three sites it is on the one that is lowest at a charge of +1, by 0.49 and 1.26 eV in PBEsol. Its other charges were started only there, and on another site its levels may differ. Of the four sites that O has, only three were calculated.", "The band edges are HSE06's, by our DFT code, 5.9 eV apart. Aligned by the mean electrostatic potential, HSE06's valence-band top lies 0.90 eV below r²SCAN's, and its conduction-band bottom 0.61 eV above r²SCAN's, whose gap is 4.35 eV with the supercell's settings. Unless it is said below, a deep level stays put while those edges move, so its depth changes by that edge's shift.", "The defect's levels aren't settled, since at a charge of −1 a run didn't finish or didn't settle.", "The study goes on without counting those runs of the defect, so none of the numbers below is settled. As the Fermi level rises through the gap, the defect's charge goes from +1 to 0, then −1. (+1/0) lies 2.35 eV above the valence-band top and 3.50 eV below the conduction-band bottom. (0/−1) lies 2.64 eV above the valence-band top and 3.21 eV below the conduction-band bottom. A missing state could only deepen the donor level.", "At a charge of +1, it has 3 Y at 2.33 to 2.36 Å, 1 Lu at 2.42 Å and 4 O at 2.66 to 2.79 Å, where O had 3 Y at 2.25 Å, 1 Lu at 2.24 Å and 4 O at 2.73 to 2.82 Å. At a charge of 0, with one unpaired electron and 88% of the atoms' spin on two O, it has 3 Y at 2.28 to 2.40 Å, 1 Lu at 2.32 Å and 4 O at 2.47 to 2.77 Å, where O had 3 Y at 2.25 Å, 1 Lu at 2.24 Å and 2 O at 2.82 Å. At a charge of −1, it has 1 Lu at 2.22 Å, 3 Y at 2.27 to 2.42 Å and 2 O at 2.36 to 2.41 Å, where O had 3 Y at 2.25 Å and 1 Lu at 2.24 Å.", "Formation energy, not settled: 1.63 eV with the Fermi level in mid-gap (−0.44 eV at the valence-band top and −1.29 eV at the conduction-band bottom), with chemical potentials, counted from the elements at 0 K, of −2.94 eV for F and 0.00 eV for O, in equilibrium with solid Y₂O₂(O₂) (structure by analogy) and solid YOF from the Materials Project. By these energies the crystal can't form from O₂ at 1000 K and 1 bar (−1.10 eV for O), so, of the growths that its competing phases allow, the one that needs the least of that gas is taken, whether or not it is the best. Where the energy is below zero, the defect would form until it had moved the Fermi level. These energies put the crystal 14 meV per atom above its competing phases of other formulas, which is within the functional's error, so it is taken as level with them, which narrows the chemical potentials' range or fixes them.", "At a charge of 0 the defect can capture an electron from the conduction-band bottom, which frees 3.21 eV. Its luminescence isn't settled, since its levels aren't, so these numbers are only for information. The atoms then move, by 2.4 amu^½ Å in mass-weighted distance, and give 1.45 eV to phonons, so the emission peaks at 1.76 eV. Of that relaxation, 0.32 eV is the correction for the cell's size, mostly for the ions' polarisation beyond it. The motion and its forces are only those within the cell. By the forces that set off that motion, the phonons' mean energy is 66 meV, and so the Huang–Rhys factor is 22. That makes the band 0.72 eV wide at half its height in the cold, and 0.78 eV at 300 K. The two states' parabolas cross 0.54 eV up, which is the classical barrier to capture without light. Any error in HSE06's gap passes into these energies.", "At a charge of −1 at least one starting structure didn't settle, or rearranged the whole cell, and is left out."], "on_the_method": {"known_error": "Twenty donors' levels were 0.15 eV from measured ones on average, but the seven deeper than 0.1 eV were 0.4 off and the worst 1.4; formation energies were 0.5 eV off for Schottky and Frenkel pairs, nearly all in halides, and a like calculation of neutral oxygen vacancies was 0.8 eV off."}}, "run_times": {"this_property": ["Our DFT code, r²SCAN single point (6 atoms, 128 k-points): 10 s on 4 vCPUs (Intel Xeon Platinum 8488C).", "Our DFT code, HSE06 single point with band energies (6 atoms, 75 k-points, bands at 8 k-points): 32 s on 16 vCPUs (AMD EPYC).", "Our DFT code, r²SCAN single point with band energies (6 atoms, 256 k-points, bands at 4 k-points): 7 s on 4 vCPUs (Intel Xeon 6975P-C).", "Our DFT code, r²SCAN DFPT Γ-point phonons, permittivity and Born charges with their ground state (6 atoms, 128 k-points, further k-points of its own for the field's response): 22 s on 4 vCPUs (Intel Xeon 6975P-C).", "pydefect, finite-size charge corrections, 12 runs: 2 to 4 s each on 4 vCPUs, summing to 32 s.", "Its runs, timed or not, include those on the perfect crystal, and any on an element, but not those behind its hull of competing phases."]}}